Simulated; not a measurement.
{"formula": "V3Mn4Fe", "space_group": "P4/mmm", "property": "magnetic ground state among collinear orders", "method": {"name": "r²SCAN", "program": "dft", "known_error": "On metals of V to Ni other than oxides and halides in our tests, it told rightly whether a magnet has a net moment or is an antiferromagnet in 82 of 96, made strong magnets' net moments 14% too large on average, and gave moments to 13 of 22 that have no magnetic order. Its competing phases and elements may have used any of our builds. Put on one zero, their energies agreed within 0.13 meV per atom in nine of ten, but about one magnetic run in fifty ended in another state."}, "notes": ["The moments are spins alone, and a site's is that within a sphere whose radius is about 0.4 of its atom's shortest bond.", "A label such as V1 counts that element's sites, in the structure's order.", "Moments that are too large can reverse the polarisation's sign, as they do in iron.", "r²SCAN puts the magnetic metals Cr, Fe and Co too low in energy beside many of their compounds, so one that has been made can seem unstable, most of all where that element is among its competing phases.", "In our tests r²SCAN made most magnetic metals' net moments too large, a few by over half. A weak moment can be several times too large, and even a large one may not be real.", "r²SCAN's large moments on V made several metals' volumes over 5% too large in our tests."], "caution": "Some of these results are doubtful; see the notes after them.", "structure": {"cell": {"a": 2.984, "c": 11.738}, "sites": [["V", "1a", 0, 0, 0], ["V", "2g", 0, 0, 0.254], ["Mn", "2h", 0.5, 0.5, 0.1255], ["Mn", "2h", 0.5, 0.5, 0.3733], ["Fe", "1b", 0, 0, 0.5]], "relaxed_in": "r²SCAN", "starting_structure": "a calculated one from the Alexandria database"}, "values": {"magnetic_order": "ferrimagnetic", "kind_of_order_is_decided_in_this_method": true, "net_moment_μB_per_formula_unit": 6.86, "magnetisation_T": 0.76, "site_moments_μB": {"V1": -1.95, "V2": -1.89, "Mn1": 2.62, "Mn2": 2.91, "Fe": 3.04}, "spin_polarisation_at_fermi_level_percent": -34, "list_of_orders": [{"order": "the ground state's order (spins opposed in all of the Mn2–V2 pairs at 2.53 Å, all of the Mn1–V1 pairs at 2.57 Å and none of the Fe–Mn2 pairs at 2.58 Å)", "energy_meV_per_magnetic_atom": 0}, {"order": "Mn opposed to V and Fe (spins opposed in all of the Mn2–V2 pairs at 2.53 Å, all of the Mn1–V1 pairs at 2.57 Å and all of the Fe–Mn2 pairs at 2.58 Å) (1.9 μB on Fe)", "energy_meV_per_magnetic_atom": 38}, {"order": "Mn opposed to V and Fe (spins opposed in all of the Mn2–V2 pairs at 2.53 Å, all of the Mn1–V1 pairs at 2.57 Å and all of the Fe–Mn2 pairs at 2.58 Å)", "energy_meV_per_magnetic_atom": 52}]}, "ground_state": {"method": "r²SCAN", "program": "dft", "energy_above_hull_meV_per_atom": 60}, "notes_on_the_results": {"notes": ["By their coarse meshes of k-points, the list's energies can be several meV off.", "The polarisation is averaged over about 0.1 eV, and is negative since it favours the minority spin.", "Spins are opposed in all of the Mn2–V2 pairs at 2.53 Å and in all of the Mn1–V1 pairs at 2.57 Å.", "This is the lowest state found from 75 collinear starts. The list's distances and energies, per V or Mn or Fe atom, are from rougher runs with fewer k-points, on the structure relaxed from parallel spins. Some spins of a parallel start turned over by themselves, so there is no relaxed parallel state to compare with. The list leaves out further states, from +80 up."]}}